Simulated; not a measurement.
{"material": "amorphous Si₇₇B₁₈C₅ at 2.479 g/cm³", "nominal_atomic_percent": {"B": 18.0, "C": 5.0, "Si": 77.0}, "how_its_cells_were_made": "Learned potentials (NEPs) cooled 6 melts of about 100 atoms (starting temperature 2500 to 2700 K) at 5.6 to 23 K/ps, at the stated density. Of several coolings of each, the amorphous one of lowest energy was annealed by the learned potential PET-MAD. The amorphous ones were 6 from NEP89. VASP, in r²SCAN+rVV10 without spin, then relaxed each glass's atoms at 0 K. Springs hindered gas molecules from forming while it was hot. The density is an input. So fast a quench leaves far more dangling bonds than a real film has, and the composition may really crystallise or unmix.", "cell": "Number 5 of 6. One cell's values scatter about the glass's.", "atoms_in_the_cell": {"B": 18, "C": 5, "Si": 77}, "structure": {"method": "A learned potential's quench, last relaxed in r²SCAN+rVV10 by our DFT code.", "cubic_cell_side_angstrom": 11.742, "positions_angstrom": {"B": [[7.97, 5.07, 5.11], [5.07, 10.8, 0.43], [1.37, 0.01, 1.84], [7.73, 10.8, 8.49], [2.47, 0.33, 6.55], [9.24, 0.43, 4.3], [6.14, 4.42, 10.08], [7.9, 0.4, 7.48], [4.78, 10.44, 10.62], [10.33, 8.52, 0.5], [11.74, 2.55, 3.83], [11.36, 3.34, 7.35], [8.31, 0.02, 2.85], [7.56, 8.38, 7.63], [5.45, 9.84, 1.74], [6.16, 3.85, 8.46], [7.62, 5.02, 6.99], [10.02, 11.49, 2.85]], "C": [[1.11, 3.21, 6.98], [7.37, 3.62, 7.64], [6.69, 9.63, 8.22], [10.05, 2.98, 6.53], [5.14, 3.81, 11.11]], "Si": [[1.26, 9.76, 2.15], [11.19, 6.46, 5.47], [2.74, 7.4, 5.51], [10.5, 5.44, 2.06], [3.1, 10.43, 7.53], [4.49, 10.15, 3.48], [4.1, 1.48, 6.26], [2.3, 4.17, 8.09], [9.39, 6.22, 4.03], [1.34, 9.18, 10.01], [9.84, 2.12, 9.77], [8.89, 11.14, 5.97], [1.79, 8.25, 0.44], [10.01, 2.29, 4.74], [1.75, 8.43, 7.54], [11.24, 8.33, 6.95], [2.71, 1.46, 1.9], [5.8, 9.12, 5.04], [6.25, 0.56, 6.34], [9.0, 5.66, 8.58], [8.51, 9.18, 0.16], [11.39, 10.85, 10.31], [1.42, 1.47, 7.79], [8.0, 3.33, 4.06], [5.7, 0.47, 10.63], [4.34, 2.31, 10.19], [4.04, 5.36, 10.87], [8.74, 8.46, 3.46], [3.05, 10.94, 9.82], [5.04, 7.02, 5.57], [5.55, 3.28, 1.12], [8.04, 0.85, 10.82], [2.36, 9.39, 4.17], [11.07, 10.65, 6.55], [5.62, 8.96, 9.62], [1.39, 3.32, 5.07], [1.9, 3.6, 1.11], [7.79, 3.31, 1.76], [3.52, 2.52, 4.16], [0.65, 0.58, 0.06], [4.61, 6.84, 9.08], [4.94, 0.69, 3.49], [9.0, 10.57, 10.08], [6.26, 5.62, 4.15], [10.65, 2.04, 0.36], [6.42, 6.66, 7.43], [7.66, 5.65, 10.52], [9.65, 4.83, 6.35], [8.69, 1.2, 1.27], [11.2, 0.43, 8.45], [10.87, 8.2, 10.3], [7.43, 10.11, 2.08], [2.0, 4.25, 10.53], [1.52, 5.65, 4.58], [0.33, 5.93, 10.2], [2.27, 6.45, 8.6], [11.54, 3.4, 2.03], [11.59, 6.95, 0.7], [7.2, 6.78, 2.36], [6.89, 7.76, 11.05], [5.56, 7.93, 1.22], [5.38, 10.23, 7.0], [9.43, 7.94, 8.41], [3.57, 6.83, 0.9], [4.91, 1.05, 1.19], [1.21, 11.22, 5.22], [7.14, 1.13, 4.23], [8.6, 2.27, 7.58], [2.67, 5.37, 2.47], [4.65, 4.27, 3.08], [10.78, 4.24, 9.11], [8.02, 9.02, 5.64], [8.48, 5.35, 0.93], [4.36, 3.1, 7.93], [0.13, 0.58, 3.38], [2.15, 1.36, 10.1], [10.61, 9.59, 2.2]]}}, "density": {"method": "It's an input.", "g_per_cm3": 2.48}, "pressure": {"method": "The static pressure at that density, in r²SCAN+rVV10 by our DFT code.", "known_error": "It was within 1.5 GPa of VASP's in 19 films. It depends on the quench, and isn't a prediction of a deposited film's stress.", "gpa": 1.2}, "thermal_conductivity": {"method": "Calculated by the harmonic theory of Allen and Feldman, in r²SCAN+rVV10 without spin, by our plane-wave PAW DFT code. That relaxed the cell's atoms again at its volume, to 0.003 eV/Å, and found its force constants by perturbation theory, at 500 eV and the k-point (¼, ¼, ¼). They were interpolated to 4×4×4 wavevectors. The long-ranged forces of the Born charges are left out in this cell, where the filled and empty levels at that k-point, which may be a defect's, lie within 0.5 eV, and the levels there are smeared by 0.05 eV. A mode's diffusivity sums its couplings to the others by the heat flux, and we gave that sum's delta function a Gaussian's standard deviation of 1.2 meV, which is four spacings of the lower half of the modes. The modes have Bose–Einstein statistics, and the structure is frozen at every temperature. Anharmonicity, the long free paths of sound waves, any electrons' heat and a film's interfaces are left out.", "known_error": "It failed its check, and can read far too low. For 17 films of silicon nitride, silicon and carbon at room temperature, it gave a median 0.7 of the measured value, and 0.4 to 1.0 for eight in ten. It told them apart no better than one constant does. Hydrogenated silicon came out at a third of the measured value, and a bulk diamond-like carbon at under a tenth. Three carbon films read 0.8 to 1.5 at room temperature, and 0.4 to 0.9 at 100 K.", "cautions": ["Some of these results are doubtful; see the notes after them."], "at_300_k_w_per_m_k": 0.782, "along_x_y_and_z_at_300_k_w_per_m_k": [0.807, 0.784, 0.754], "by_temperature_w_per_m_k": {"100 K": 0.45, "150 K": 0.605, "200 K": 0.695, "250 K": 0.748, "300 K": 0.782, "400 K": 0.819, "500 K": 0.837, "600 K": 0.848}, "notes_on_the_results": {"cautions": ["In this cell, halving or doubling the Gaussian changes the value at 100 K by 13%."]}}, "run_times": ["r²SCAN+rVV10 relaxation, perturbation theory and Allen–Feldman sums in our DFT code (100 atoms): 566 s on 16 vCPUs (AMD EPYC)."]}